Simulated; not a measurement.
{"formula": "Ca4PrO(BO3)3", "space_group": "Cm", "property": "elastic stiffness", "method": {"name": "r²SCAN, from the stresses under small strains with the atoms relaxed, at 0 K", "program": "our DFT code", "known_error": "In our tests of r²SCAN on semiconductors and insulators without moments, the bulk modulus was typically 6% from the measured one (167 crystals), and the shear modulus 4%, mostly too high (57)."}, "notes": ["The remaining notes are on the crystal's structure and ground state.", "Pr is calculated as trivalent, with its 4f electrons held in the core, so their moment and levels are left out. Its PAW file is pslibrary's, regenerated with an added f projector that was set by agreement with VASP.", "Pr's filled 4f level can really lie above the anions' bands, and narrow the gap greatly.", "The gap in r²SCAN is usually too narrow, unless a real 4f level lies inside it."], "caution": "Some of these results are doubtful; see the notes after them.", "values": {"bulk_modulus_GPa": null, "shear_modulus_GPa": null, "young_modulus_GPa": null, "poisson_ratio": null, "elastically_stable": null, "elastic_constants_GPa": null, "density_g_per_cm3": 3.55}, "structure": {"cell": {"a": 8.139, "b": 16.001, "c": 3.617, "beta": 101.4}, "sites": [["Ca", "4b", 0, 0.1139, 0], ["Ca", "4b", 0.1275, 0.3184, 0.336], ["Pr", "2a", 0.3548, 0, 0.6662], ["B", "2a", 0.7399, 0, 0.3753], ["B", "4b", 0.3122, 0.1953, 0.7572], ["O", "2a", 0.1744, 0, 0.0841], ["O", "2a", 0.5671, 0, 0.277], ["O", "4b", 0.1587, 0.8308, 0.5583], ["O", "4b", 0.325, 0.4251, 0.4242], ["O", "4b", 0.3237, 0.27, 0.9473], ["O", "4b", 0.4537, 0.1467, 0.7606]], "relaxed_in": "r²SCAN", "starting_structure": "a measured one from the Crystallography Open Database"}, "ground_state": {"method": "r²SCAN", "program": "our DFT code", "energy_above_hull_meV_per_atom": 0, "magnetic_order_without_4f_moments": "none"}, "notes_on_the_results": {"notes": ["A strain of about 1% moves atoms by up to 0.16 Å, too far for the stresses to be taken as linear in it, so there are no reliable elastic constants. The crystal is very soft along that motion, or unstable. Atoms of the site O3, counting that element's sites in the structure's order, move furthest, one of them roughly along [1−10], under the strain ε₅ = −1.5%, ε₆ = +1.5% (x along a and y in the plane of a and b).", "A linear fit to the stresses all the same gives, in GPa, C₁₁ = 164, C₁₂ = 68.2, C₁₃ = 85.0, C₂₂ = 171, C₂₃ = 69.0, C₃₃ = 163, C₄₄ = 29.0, C₅₅ = 42.3, C₆₆ = 39.2, C₁₅ = 1.4, C₂₅ = 1.9, C₃₅ = 6.0, C₄₆ = −0.8 (atoms relaxed under strains of about 1%, x along a and y in the plane of a and b). Hill's mean of those gives a bulk modulus of 105 GPa and a shear modulus of 39.7 GPa. These numbers may be far off, and don't count as results."]}, "run_times": {"this_property": ["Our DFT code, r²SCAN relaxation in a fixed cell for the elastic constants, 8 runs (18 atoms, 81 k-points): from 16 s (5 steps) to 52 s (8 steps) on 16 vCPUs (AMD EPYC), summing to 4.1 min."]}}